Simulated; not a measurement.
{"formula": "LiLaO2", "space_group": "P2_1/c", "property": "effective masses", "method": {"name": "r²SCAN without spin–orbit coupling or phonons, as the bare bands' conductivity masses, averaged over each edge's carriers at 300 K", "program": "The DFT code and BoltzTraP2 26.3.1", "known_error": "In our tests against HSE06 with spin–orbit coupling, r²SCAN's mean masses were 8% off for the electrons of 12 semiconductors and 13% off for the holes of nine, which were mostly too light."}, "notes": ["A carrier's mass is the harmonic mean over directions.", "The distance to the next band is the least at one k-point, among the states within 0.1 eV of the edge.", "Coordinates of k are in the reciprocal axes of the conventional cell.", "The remaining notes are on the crystal's structure and ground state.", "The gap in r²SCAN is typically 20 to 30% too narrow, by our tests."], "structure": {"cell": {"a": 5.858, "b": 6.205, "c": 5.891, "beta": 101.9}, "sites": [["Li", "4e", 0.167, 0.1431, 0.1948], ["La", "4e", 0.298, 0.5709, 0.1988], ["O", "4e", 0.0748, 0.6293, 0.7979], ["O", "4e", 0.4072, 0.239, 0.9857]], "relaxed_in": "r²SCAN", "starting_structure": "a calculated one from the Materials Project"}, "values": {"electron_mass_mₑ": 2.0, "electron_masses_by_direction_mₑ": {"at 5° from a": 1.0, "at 5° from the normal to the ab plane": 2.8, "along b": 8.0}, "electron_density_of_states_mass_mₑ": 2.5, "effective_density_of_conduction_states_at_300_K_per_cm3": 9.9e+19, "conduction_bottom_at": "zone-boundary point k = (0.5, 0, 0)", "distance_to_the_next_conduction_band_eV": 0.13, "hole_mass_mₑ": 2.3, "hole_masses_by_direction_mₑ": {"at 6° from [101]": 1.1, "at 7° from [10−1]": 3.1, "along b": 11}, "hole_density_of_states_mass_mₑ": 3.6, "effective_density_of_valence_states_at_300_K_per_cm3": 1.7e+20, "valence_top_at": "Γ", "distance_to_the_next_valence_band_eV": 0.0}, "ground_state": {"method": "r²SCAN", "program": "dft", "energy_above_hull_meV_per_atom": 10, "magnetic_order": "none"}, "run_times": {"this_property": ["r²SCAN single point with band energies, 5 runs (16 atoms, 40 k-points): from 8 s (bands at 75 k-points) to 17 s (bands at 289 k-points) on 16 vCPUs (AMD EPYC), summing to 70 s.", "r²SCAN single point with band energies (16 atoms, 40 k-points, bands at 5 k-points): 9 s on 4 vCPUs (AMD EPYC).", "BoltzTraP2, band interpolation and Boltzmann transport (16 atoms, 6 bands, 583 irreducible k-points): 27 s on 4 vCPUs (Intel Xeon).", "Together these used 21 vCPU-minutes."]}}